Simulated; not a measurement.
{"formula": "ScMnAl", "space_group": "Amm2", "property": "Bader charges", "method": {"name": "r²SCAN, with Bader's analysis of the density", "program": "our DFT code", "known_error": "In our tests on over 100 crystals, our DFT code's and VASP's mean charges of an element differed by 0.01 e in the median, and by about 0.3 e at most, in perchlorates, where our DFT code's match a calculation with all the electrons."}, "notes": ["Sites are numbered by element in the order of the structure's list, and are given only where an element's atoms differ by 0.05 e or more.", "A Bader charge is not an oxidation state: in a salt it's usually smaller, and in an alloy it also counts how the atoms share the space.", "Our own script averages the atoms' charges, and gives any maximum of the density on a bond between two like atoms of a non-metal or metalloid to those atoms.", "Electrons between the atoms, as in an electride, count as an atom's unless the density has a maximum there.", "The remaining notes are on the crystal's structure and ground state.", "r²SCAN can give a metal moments that are too large, or that the real one lacks, and can choose the wrong order.", "r²SCAN's large moments on Mn made several metals' volumes over 5% too large in our tests."], "caution": "The crystal's structure or ground state is in some doubt; see the notes after the results.", "structure": {"cell": {"a": 8.582, "b": 5.382, "c": 9.067}, "sites": [["Sc", "4c", 0.1779, 0, 0], ["Sc", "4c", 0.3097, 0, 0.3319], ["Mn", "2a", 0, 0, 0.5013], ["Mn", "2b", 0.5, 0, 0.832], ["Mn", "4d", 0, 0.2427, 0.2583], ["Al", "4c", 0.2442, 0, 0.67], ["Al", "4e", 0.5, 0.2429, 0.0779]], "relaxed_in": "r²SCAN", "starting_structure": "a calculated one from the Alexandria database"}, "values": {"mean_charges_e": {"Sc": 1.41, "Mn": -0.9, "Al": -0.51}, "charges_of_unlike_sites_e": {"Mn1": -0.9, "Mn2": -1.03, "Mn3": -0.84, "Al1": -0.41, "Al2": -0.61}, "mean_basin_volumes_Å3": {"Sc": 12.5, "Mn": 20.3, "Al": 19.6}}, "ground_state": {"method": "r²SCAN", "program": "our DFT code", "energy_above_hull_meV_per_atom": 23, "magnetic_order": "ferrimagnetic", "kind_of_order_is_decided_in_this_method": false}, "notes_on_the_results": {"notes": ["The remaining notes are on the crystal's structure and ground state.", "The crystal lies 23 meV per atom above another structure of this formula, one from our own calculations in space group P4_122.", "The magnetic order is undecided, since the lowest states are too close to rank with confidence."]}, "run_times": {"this_property": ["Our DFT code, r²SCAN single point with Bader charges (12 atoms, 480 k-points, spin-polarised): 71 s on 16 vCPUs (Intel Xeon)."]}}